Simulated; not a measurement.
{"formula": "MgHf2O5", "space_group": "Cmcm", "property": "large polarons", "method": {"name": "r²SCAN, by Fröhlich's model and Feynman's solution of it, from the band masses, the Born charges and the vibrations at Γ", "program": "dft", "known_error": "In our tests on six simple semiconductors and halides, the electrons' coupling lay within 20% of the value that follows from measurements in five (listed by Devreese, arXiv:cond-mat/0004497) and was half of it in CuCl (whose measured phonon we took from memory), and holes, edges of d or f bands and compounds of Pb, Bi or Po weren't tested."}, "notes": ["Spin–orbit coupling is left out. Where an edge is made of the levels of Hf, other than s levels, it can change that carrier's mass severalfold, and the other values change with the mass.", "Masses are in electron masses, at the polar phonons' energy from each band edge, and α is the Fröhlich coupling. The model leaves out short-range forces, which can trap a carrier whatever its α.", "Here k is in the reciprocal vectors of the cell that is given.", "The remaining notes are on the crystal's structure and ground state.", "The gap in r²SCAN is typically 20 to 30% too narrow, by our tests."], "caution": "Some of these results are doubtful; see the notes after them.", "values": {"electron_frohlich_coupling": 1.88, "electron_polaron_binding_meV": 152, "electron_polaron_mass_m_e": 0.75, "hole_frohlich_coupling": 3.55, "hole_polaron_binding_meV": 300, "hole_polaron_mass_m_e": null, "mean_longitudinal_polar_phonon_meV": 79}, "structure": {"cell": {"a": 3.953, "b": 10.297, "c": 10.407}, "sites": [["Mg", "4c", 0, 0.1854, 0.25], ["Hf", "8f", 0, 0.1369, 0.5684], ["O", "4c", 0, 0.7717, 0.25], ["O", "8f", 0, 0.0491, 0.1136], ["O", "8f", 0, 0.3063, 0.0672]], "relaxed_in": "r²SCAN", "starting_structure": "a guess, made by putting other elements into another crystal's structure, and relaxing or resizing it with learned potentials"}, "ground_state": {"method": "r²SCAN", "program": "dft", "energy_above_hull_meV_per_atom": 42, "magnetic_order": "none"}, "notes_on_the_results": {"notes": ["ε∞ is 3.56 and ε₀ is 11.7, and 1/ε∞ − 1/ε₀, as a mean over directions, is 0.195. The longitudinal polar modes that screen most lie between 53 and 98 meV.", "Electrons, at Γ: the conductivity mass is 0.52, and α uses ⟨√m⟩² = 0.52. Summed over the polar modes, α is 1.88, and with a mean phonon of 79 meV the length √(ħ/2mω) is 9.6 Å. The polaron is bound by 152 meV, and its mass is 0.75. Another valley at the zone-boundary point k = (0, 1, 0), 0.09 eV further from the gap, is left out.", "Holes, at Γ: the conductivity mass is 1.2, and α uses ⟨√m⟩² = 2.0. Summed over the polar modes, α is 3.55, and with a mean phonon of 80 meV the length √(ħ/2mω) is 4.9 Å. The polaron is bound by 300 meV, and its mass is 9.4. With the band's anisotropy, the coupling is taken to add to the polaron's mass as α = 6.19 would in a round band. By direction and band, the masses run from about 0.41 to 9.3 or more, so one mass stands for them only roughly. The polaron's mass counts as no value, since at so strong a coupling it rises steeply with any error in α, and the carrier may trap itself."]}, "run_times": {"this_property": ["r²SCAN DFPT Γ-point phonons, permittivity and Born charges with their ground state (16 atoms, 48 k-points, further k-points of its own for the field's response): 34 s on 16 vCPUs (AMD EPYC).", "r²SCAN single point with band energies, 4 runs (16 atoms, 48 k-points): from 7 s (bands at 4 k-points) to 17 s (bands at 56 k-points) on 4 vCPUs (AMD EPYC), summing to 43 s.", "Together these used 12 vCPU-minutes."]}}